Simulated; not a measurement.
{"formula": "YPt6In", "space_group": "P4/mmm", "property": "orbital make-up of the electronic states", "method": {"name": "r²SCAN, with Löwdin's projections of the states", "program": "our DFT code", "known_error": "In our tests on 61 crystals, our DFT code and VASP agreed within 0.05 eV on a centre and 1 point on a share nine times in ten, but another choice of orbitals often changes a share by 10 to 60% of itself, and typically moves a centre by 0.1 eV, or by 0.3 for an early metal's d and 0.7 for a metal's p."}, "notes": ["Our DFT code projects the states on free atoms' orbitals, made orthogonal by Löwdin's method, and our own script averages over energy, so counts and shares are approximate.", "A shell's centre is the mean energy of the middle 80% of its filled states, over all its element's atoms, and its marks are the means around their 10% and 90% points. Its count includes its share of the bonds, so a formally empty shell has one too.", "Energies are from the Fermi level, and states are counted down to −12 eV, or −17 for Y 4d, In 5s and In 5p. A shell may have gaps between its marks, so its centre is a mean and needn't be a level. Weight in a distant band can pull a mark far out, and the centre too.", "Densities of states are of both spins, and are converged to about 5%, except beside narrow peaks and in dips. Those at the Fermi level are averaged over about 0.1 eV, so beside a steep edge they take in its tail.", "The rest of the states lies in shells that aren't named, such as most elements' outer s, or in no orbital, as between the atoms. Most metals' empty p shells aren't projected on, so their neighbours' counts and shares take in part of that weight.", "The d shell of Y is wide enough to take in part of the neighbours' states, so its weight in the filled states and at the Fermi level can be too high.", "These states are calculated without spin–orbit coupling, which would split In 5p and Pt 5d."], "values": {"filled_shells": {"Y 4d": {"electrons_per_atom": 2.2, "centre_eV": -3.28, "lower_mark_eV": -5.7, "upper_mark_eV": -0.8}, "Pt 5d": {"electrons_per_atom": 9.0, "centre_eV": -3.06, "lower_mark_eV": -5.2, "upper_mark_eV": -1.0}, "In 5s": {"electrons_per_atom": 1.2, "centre_eV": -6.21, "lower_mark_eV": -9.1, "upper_mark_eV": -0.7}, "In 5p": {"electrons_per_atom": 2.0, "centre_eV": -4.74, "lower_mark_eV": -7.3, "upper_mark_eV": -1.4}}, "states_at_the_fermi_level_per_eV_per_atom": 0.73, "mean_states_per_eV_per_atom_in_ranges_from_the_fermi_level": {"−1.5 to 0 eV": 0.9, "−0.3 to 0 eV": 0.83, "0 to 0.3 eV": 0.5, "0 to 1.5 eV": 0.22}, "shares_at_the_fermi_level_percent": {"Pt 5d": 85, "In 5p": 3, "Y 4d": 3, "the rest": 9}, "states_at_the_fermi_level_per_eV_per_atom_of_its_element": {"Y 4d": 0.15, "Pt 5d": 0.82, "In 5s": 0.022, "In 5p": 0.17}}, "structure": {"cell": {"a": 4.067, "c": 8.07}, "sites": [["Y", "1a", 0, 0, 0], ["Pt", "1c", 0.5, 0.5, 0], ["Pt", "1d", 0.5, 0.5, 0.5], ["Pt", "4i", 0, 0.5, 0.2561], ["In", "1b", 0, 0, 0.5]], "relaxed_in": "r²SCAN", "starting_structure": "a calculated one from the Alexandria database"}, "ground_state": {"method": "r²SCAN", "program": "our DFT code", "energy_above_hull_meV_per_atom": 0, "magnetic_order": "none"}, "notes_on_the_results": {"notes": ["Within 1.5 eV of the Fermi level the density of states, per eV and atom and averaged over about 0.1 eV, is highest (1.35) at the lower end of that range. Within 1.5 eV of the Fermi level it is lowest (0.10) at +0.95 eV."]}, "run_times": {"this_property": ["Our DFT code, r²SCAN single point with density of states (8 atoms, 405 k-points, 2,048-point k-mesh for the density of states): 37 s on 4 vCPUs (AMD EPYC)."]}}